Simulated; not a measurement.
{"formula": "BiTeAt", "space_group": "P3m1", "property": "Bader charges", "method": {"name": "r²SCAN+rVV10, with Bader's analysis of the density", "program": "our DFT code", "known_error": "In our tests on over 100 crystals, our DFT code's and VASP's mean charges of an element differed by 0.01 e in the median, and by about 0.3 e at most, in perchlorates, where our DFT code's match a calculation with all the electrons."}, "notes": ["A Bader charge is not an oxidation state: in a salt it's usually smaller, and in an alloy it also counts how the atoms share the space.", "Our own script averages the atoms' charges, and gives any maximum of the density on a bond between two like atoms of a non-metal or metalloid to those atoms.", "The values leave out spin–orbit coupling.", "The remaining notes are on the crystal's structure and ground state.", "Nearly all the compounds of At from which the hull is built are copies of like elements' compounds, so a missing competing phase is likelier than usual.", "Spin–orbit coupling, left out unless a result names it, is strong in At. In our r²SCAN tests it raised four astatides' formation energies by 0.2 eV per At atom, lowered KAtF₄'s by as much, and narrowed the astatides' gaps by up to 0.9 eV.", "The ground state's two gaps alone don't show whether spin–orbit coupling has inverted the bands.", "Without spin–orbit coupling, the gap in r²SCAN+rVV10 of a compound of Pb, Bi or Po can be far wider than the real one, as it is in PbTe and Bi₂Te₃.", "With spin–orbit coupling a gap in r²SCAN+rVV10 is usually too narrow, unless the bands are inverted, so it needn't be nearer the real one than the gap without."], "values": {"mean_charges_e": {"Bi": 0.83, "Te": -0.45, "At": -0.37}, "mean_basin_volumes_Å3": {"Bi": 27.3, "Te": 43.0, "At": 47.9}}, "structure": {"cell": {"a": 4.392, "c": 7.076}, "sites": [["Bi", "1a", 0, 0, 0], ["Te", "1b", "1/3", "2/3", 0.2387], ["At", "1c", "2/3", "1/3", 0.6922]], "relaxed_in": "r²SCAN+rVV10", "starting_structure": "a guess, made by putting other elements into another crystal's structure, with its cell estimated from like compounds, by learned potentials and a fit to DFT's volumes"}, "ground_state": {"method": "r²SCAN+rVV10", "program": "our DFT code", "energy_above_hull_meV_per_atom": 0, "magnetic_order": "none"}, "run_times": {"this_property": ["Our DFT code, r²SCAN+rVV10 single point with Bader charges (3 atoms, 450 k-points): 11 s on 4 vCPUs (AMD EPYC)."]}}